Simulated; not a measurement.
{"step": "AlBrCl3* → AlBrCl2* + Cl*", "face": "D0₂₃-ZrAl₃(110)", "about": "Part of a network of reactions for the thermal atomic layer deposition of ZrAl3 on itself. The slab was cut from the crystal at rev-vdW-DF2's lattice (a = 4.007, c = 17.296 Å), and is 8.6 Å thick, with its lowest 57% of atoms held and Al outermost. In rev-vdW-DF2 it had the lowest surface energy of 26 endings of 5 low-index faces that aren't polar, each in its smallest cell, at chemical potentials midway between those of the film's equilibria with its two neighbouring solids. In rev-vdW-DF2's tests of this slab with Cl, CO and an adatom, a finer k-mesh than the energies' moved an energy of adsorption by up to 0.03 eV (1.9%), a wider cell (where the site was the same) by 0.01 eV (0.7%), and more held layers by 0.05 eV (3.6%), where the percentages are of those energies' mean size. The film is taken to be this form of the crystal, though it may grow in another, or be amorphous.", "method": "Plane-wave PAW DFT in our DFT code. rev-vdW-DF2 made the structures and vibrations, from starts that learned potentials proposed, and r²SCAN+rVV10, optB88-vdW and RPBE are single points on those structures. optB88-vdW is close kin to rev-vdW-DF2, so their agreement shows little, and RPBE has no dispersion, so it binds large fragments too weakly. A star marks what is adsorbed. Each fragment is alone in its cell on a clean face, where a film that grows is crowded and rough. Energies are electronic, with no zero-point energy unless they say so. The slab is Al66Zr18, with its lowest 48 atoms held, in a cell of 1.47 nm² by 25 Å, with a dipole correction. Its k-mesh is 2×2 shifted for structures and 3×3 shifted for energies, which are extrapolated from a Gaussian smearing of 0.2 eV. Each energy had a search for lower electronic states. rev-vdW-DF2's also tested for a magnet, and the other methods have spin only where it found one. Wavenumbers are with the slab held still, so by the reduced mass the stretch of a bond to one of its atoms is too low, by up to about half where that atom is much the lighter. Reactants and products are each at their lowest found, and apart, from runs that aren't among those timed here. Atoms count as bonded within 1.22 times the sum of their covalent radii plus 0.1 Å, and hollows of different stacking aren't told apart.", "search": "The learned potential PET-MAD began 18 scans and 40 guesses with the bonds half made, and refined the lowest, which it also tried at 24 other places. Another learned potential climbed from 32 copies of the lowest tops. DFT tried 2 of the lowest paths, and a lower one may exist. Moves between sites and conformers are taken to be faster than the step. One calculator jumped between all these structures, which is the likely cause of any warning on its trajectory's energy.", "known_errors": ["Against 15 barriers of small molecules on Ru, Rh, Ir and NiAl, derived from measurements (three are those of functionals that match molecular beams, one of them RPBE), the mean absolute error was 0.41 eV (46% of the mean size) in rev-vdW-DF2, 0.50 (55%) in r²SCAN+rVV10, 0.35 (39%) in optB88-vdW and 0.16 (18%) in RPBE. On average rev-vdW-DF2 put the 7 from the gas 0.56 eV (77%) too low, the 5 splittings on the surface 0.29 eV (31%) too low and the 3 recombinations 0.28 eV (22%) too high. In rev-vdW-DF2, 29 differences between them of over 0.2 eV (0.87 on average) were 58% off, and 86% had the right sign. So rev-vdW-DF2 missed our pass mark (0.2 eV and 25%, with differences under 50% off and 85% right in sign). RPBE met it. Trends between faces are barely tested. No measured case had a halogen, a precursor or a large ligand, or was on Mo or a silicide.", "In all 26 whole reactions that were checked against tabulated enthalpies (of metal halides, carbonyls and RuO₄), all four methods put the way from the gaseous precursor to the film too far uphill, by a mean 1.6 to 1.9 eV a molecule (47% to 57% of the mean size). Their spread doesn't show this error, and how it's shared among the steps is unknown.", "A random 162 steps were searched again on PET-MAD alone, about three times as hard and from another seed. In rev-vdW-DF2 its top was over 0.1 eV lower (about 14% of a typical barrier) in 24, and that much higher in 11. Only 10 of the lower ones were converged saddles that lead to the products, and those were at most 0.5 eV lower.", "As a test of the program alone, VASP made r²SCAN+rVV10 single points on the same structures for 1099 steps of smaller fragments without spin. Its barriers differed from our DFT code's by a mean 0.004 eV (0.6% of their mean size), and by at most 0.03."], "outcome": "On the lowest proposed path DFT couldn't converge this step's saddle, so the barrier is only an estimate, which may be too high or too low. The top is no stationary point: DFT relaxed it with its reacting coordinates held where PET-MAD's path was highest, and with springs on any other bond within the adsorbate that was about to part. ", "in_rev-vdW-DF2": {"apart": {"AlBrCl2*": "Al to 4 Al and 1 Zr; Cl to 1 Al (×2)", "Cl*": "Cl to 2 Al"}, "at_the_top": {"bonds_to_the_slab_Å": {"Al1–Zr(s)": [2.85], "Al1–Al(s)": [2.95, 2.97, 2.98, 2.98], "Br2–Al(s)": [2.44], "Cl3–Al(s)": [2.41], "Cl4–Al(s)": [2.36], "Cl5–Al(s)": [2.36]}, "own_bonds_Å": {"Al1–Br2": 2.89, "Al1–Cl3": 2.35, "Al1–Cl4": 2.4, "Al1–Cl5": 2.44}, "bader_charge_e": -2.08, "bader_charges_e": {"Al1": 1.25, "Br2": -0.76, "Cl3": -0.86, "Cl4": -0.86, "Cl5": -0.85}, "work_function_eV": {"clean": 4.21, "with_it": 4.68}, "d_band_centre_of_the_bonded_atoms_when_clean_eV": 1.24, "largest_move_of_a_slab_atom_Å": 0.15, "wavenumbers_cm-1": "46i 44 66 72 121 132 141 154 161 178 179 198 249 291 323", "structure_Å": "Al1 0.00 0.00 1.37; Br2 2.71 0.07 2.38; Cl3 0.01 2.21 2.17; Cl4 -2.28 -0.01 2.13; Cl5 0.18 -2.21 2.38; Zr(s) 0.12 -0.12 -1.47; Al(s) 2.59 -0.59 0.04; Al(s) 0.61 -2.59 0.09; Al(s) -2.52 0.38 -0.19; Al(s) -0.42 2.50 -0.18"}}, "notes": ["AlBrCl3* has no energy, as it relaxed to AlCl3* + Br*."], "run_times": ["a search for a fragment's poses with the learned potential PET-MAD (89 atoms): 708 s on 16 vCPUs (AMD EPYC).", "a search for a step's saddles with the learned potential PET-MAD (89 atoms): 1,163 s on 16 vCPUs (Intel Xeon).", "rev-vdW-DF2 search for a saddle and its ends in our DFT code, with the learned potential PET-MAD choosing the steps, 2 runs (89 atoms): 993 to 1,106 s each on 16 vCPUs (Intel Xeon).", "rev-vdW-DF2 relaxation of a slab in our DFT code (84 atoms): 34 s on 16 vCPUs (Intel Xeon).", "rev-vdW-DF2 single point on a slab in our DFT code, with a search for lower electronic states, 3 runs (84 to 89 atoms): 63 to 272 s each on 16 vCPUs (AMD EPYC, Intel Xeon).", "r²SCAN+rVV10 single point on a slab in our DFT code, with a search for lower electronic states, 2 runs (84 to 89 atoms): 99 to 130 s each on 16 vCPUs (AMD EPYC, Intel Xeon).", "optB88-vdW single point on a slab in our DFT code, with a search for lower electronic states, 2 runs (84 to 89 atoms): 41 to 56 s each on 16 vCPUs (AMD EPYC).", "RPBE single point on a slab in our DFT code, with a search for lower electronic states, 2 runs (84 to 89 atoms): 31 to 51 s each on 16 vCPUs (AMD EPYC, Intel Xeon).", "searches for saddles and their ends with a learned potential, and not DFT (89 atoms): 29 s on one shared H100.", "rev-vdW-DF2 force constants of an adsorbate by finite differences in our DFT code (89 atoms): 985 s on 16 vCPUs (Intel Xeon)."]}